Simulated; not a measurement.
{"formula": "LaCoAsO6", "space_group": "C2", "property": "orbital make-up of the electronic states", "method": {"name": "r²SCAN+U (U = 2.3 eV on Co), with Löwdin's projections of the states", "program": "our DFT code", "known_error": "In our tests on eleven compounds of Cr to Ni, VASP's U, which acts on other orbitals than our DFT code's, gave the d states 1 to 9 points more of the valence edge, in one made the lowest empty state another band's, and moved the d states' centre up by up to 0.4 eV and the anion's p down by up to 0.6 in the five where those were compared, while another choice of orbitals often changes a share by 10 to 60% of itself."}, "notes": ["Our DFT code projects the states on free atoms' orbitals, made orthogonal by Löwdin's method, and our own script averages over energy, so counts and shares are approximate.", "A shell's centre is the mean energy of the middle 80% of its filled states, over all its element's atoms, and its marks are the means around their 10% and 90% points. Its count includes its share of the bonds, so a formally empty shell has one too.", "What a shell has below the lowest energy that is counted, as in the 2s bands of N, O and F, is left out, so its count can be short.", "Energies are from the valence-band top, and states are counted down to −12 eV, or −17 for As 4s. A shell may have gaps between its marks, so its centre is a mean and needn't be a level. Weight in a distant band can pull a mark far out, and the centre too.", "The U lowers the filled states of the shell that it acts on and raises the empty ones, so these figures depend on its size.", "The shares of the highest filled and the lowest empty state are means over any states that are degenerate with them. Those within 0.3 eV can differ, since a flatter band nearby can outweigh that state.", "The rest of the states lies in shells that aren't named, such as most elements' outer s, or in no orbital, as between the atoms. Most metals' empty p shells aren't projected on, so their neighbours' counts and shares take in part of that weight.", "The d shell of La is wide enough to take in part of the neighbours' states, so its weight in the filled states can be too high.", "The f shell of La is empty in the free atom, so its count is mixed in from other states, and its weight in the filled states depends much on the projection.", "The remaining notes are on the crystal's structure and ground state.", "The crystal's structure is within 0.1 Å of space group P312.", "In our tests on oxides, the gap in r²SCAN with a U missed measured ones by 0.5 eV on average, and was about as often too wide as too narrow.", "r²SCAN+U can choose the wrong magnetic order, or give one to a crystal that really has none.", "With a U, an order of the d orbitals can distort a crystal far more than it really does."], "caution": "The crystal's structure or ground state is in some doubt; see the notes after the results.", "values": {"filled_shells": {"La 5d": {"electrons_per_atom": 1.0, "centre_eV": -3.08, "lower_mark_eV": -6.0, "upper_mark_eV": -1.0}, "La 4f": {"electrons_per_atom": 0.2, "centre_eV": -1.89, "lower_mark_eV": -4.9, "upper_mark_eV": -0.6}, "Co 3d": {"electrons_per_atom": 6.9, "centre_eV": -3.31, "lower_mark_eV": -5.8, "upper_mark_eV": -0.6}, "As 4s": {"electrons_per_atom": 0.6, "centre_eV": -8.97, "lower_mark_eV": -10.0, "upper_mark_eV": -7.0}, "As 4p": {"electrons_per_atom": 1.1, "centre_eV": -5.3, "lower_mark_eV": -6.1, "upper_mark_eV": -2.7}, "O 2p": {"electrons_per_atom": 4.8, "centre_eV": -2.65, "lower_mark_eV": -5.8, "upper_mark_eV": -0.7}}, "shares_within_0.3_eV_of_the_valence_band_top_percent": {"O 2p": 69, "Co 3d": 28, "La 5d": 1, "La 4f": 1, "the rest": 1}, "shares_within_0.3_eV_of_the_conduction_band_bottom_percent": {"Co 3d": 75, "O 2p": 21, "La 5d": 1, "La 4f": 1, "the rest": 1}, "shares_of_the_highest_filled_state_percent": {"O 2p": 73, "Co 3d": 25, "La 4f": 1, "the rest": 1}, "shares_of_the_lowest_empty_state_percent": {"Co 3d": 78, "O 2p": 16, "La 5d": 2, "As 4s": 1, "the rest": 2}, "other_spins_edge_below_the_valence_band_top_eV": 0.16, "other_spins_edge_above_the_conduction_band_bottom_eV": 0.22, "top_and_bottom_have_opposite_spins": false}, "structure": {"cell": {"a": 4.915, "b": 8.434, "c": 5.231, "beta": 90.72}, "sites": [["La", "2a", 0, 0, 0], ["Co", "2b", 0, 0.6678, 0.5], ["As", "2b", 0, 0.33, 0.5], ["O", "4c", 0.1194, 0.4938, 0.6985], ["O", "4c", 0.1853, 0.1887, 0.7001], ["O", "4c", 0.195, 0.8063, 0.6995]], "relaxed_in": "r²SCAN+U (U = 2.3 eV on Co)", "starting_structure": "a calculated one from the Alexandria database"}, "ground_state": {"method": "r²SCAN+U", "program": "our DFT code", "energy_above_hull_meV_per_atom": 93, "magnetic_order": "ferromagnetic", "kind_of_order_is_decided_in_this_method": false}, "notes_on_the_results": {"notes": ["The remaining notes are on the crystal's structure and ground state.", "The crystal's relaxation began in space group P312 with 9 atoms in the primitive cell, and didn't keep that symmetry.", "The magnetic order is undecided, since the lowest states are too close to rank with confidence.", "The gap depends on the order: in r²SCAN+U and on the same k-points, another state, with opposed spins and no net moment, has a gap that is 0.12 eV wider.", "The electrons with a U may settle in several states, and this is the lowest that a search found in this cell."]}, "run_times": {"this_property": ["Our DFT code, r²SCAN+U single point with density of states (9 atoms, 180 k-points, 1,859-point k-mesh for the density of states, spin-polarised): 74 s on 16 vCPUs (AMD EPYC)."]}}